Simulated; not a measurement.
{"formula": "Fr2NaAs", "space_group": "P6_3/mmc", "property": "refractive index and optical absorption", "method": {"name": "r²SCAN+rVV10 by independent particles, moved to HSE06's gap, without excitons, local fields, phonons or spin–orbit coupling", "program": "dft", "known_error": "In our tests on 54 crystals with direct gaps over 1.2 eV, it missed the refractive index measured below the gap by 3% on average, while Abbe numbers were about a quarter too high, and absorption near the edge was often only half the measured."}, "notes": ["The remaining notes are on the crystal's structure and ground state.", "Nearly all the compounds of Fr from which the hull is built are copies of like elements' compounds, so a missing competing phase is likelier than usual.", "The ground state's two gaps alone don't show whether spin–orbit coupling has inverted the bands."], "caution": "Some of these results are doubtful; see the notes after them.", "values": {"refractive_index_at_long_wavelengths": 2.92, "electronic_permittivity": 8.52, "refractive_index_at_589_nm": 3.0, "refractive_index_at_589_nm_by_polarisation": {"across c": 2.58, "along c": 3.82}, "birefringence_at_long_wavelengths": 0.184, "birefringence_at_589_nm": 1.239, "abbe_number": null, "onset_of_direct_absorption_at_1_per_μm_eV": 0.57, "onset_above_band_gap_eV": 0.22, "onset_of_direct_absorption_at_10_per_μm_eV": 1.75, "direct_absorption_at_589_nm_per_μm": 60, "efficiency_of_an_ideal_solar_cell_0.5_μm_thick_by_direct_absorption_percent": 6.6}, "structure": {"cell": {"a": 5.291, "c": 14.299}, "sites": [["Fr", "4f", "1/3", "2/3", 0.601], ["Na", "2b", 0, 0, 0.25], ["As", "2c", "1/3", "2/3", 0.25]], "relaxed_in": "r²SCAN+rVV10", "starting_structure": "a guess, made by putting other elements into another crystal's structure, with its cell estimated from like compounds, by learned potentials and a fit to DFT's volumes"}, "ground_state": {"method": "r²SCAN+rVV10", "program": "dft", "energy_above_hull_meV_per_atom": 3, "magnetic_order": "none"}, "notes_on_the_results": {"notes": ["Every transition is moved up by 0.20 eV, which makes the least direct gap 0.45 eV, as in HSE06. The band gap in HSE06 is 0.35 eV, and without phonons nothing is absorbed between the two.", "The transition across r²SCAN+rVV10's least direct gap, at Γ, is forbidden or nearly so: its Kane energy 2|p|²/m is under 0.01 eV. The first transition at that point whose mean Kane energy is 1 eV or more lies 0.09 eV higher.", "Some polarisation reaches 1 per μm at 0.55 eV, and at 1.04 eV all of them do, a spread of 0.48 eV. By axis, it is first reached at 0.55 eV across c and 1.04 eV along c.", "Up to 7 eV, the mean ε₂, smoothed by 0.1 eV, has peaks of 14 at 2.1 eV and 8.3 at 3.3 eV.", "Light of 589 nm lies above the direct gap, so the index there is the real part of a complex one, which we haven't tested and which can change fast with the wavelength. The mean index doesn't rise from 656 nm to 486, where it is 3.77 and 2.01, so it has no Abbe number.", "Sunlight (AM1.5G) offers 67.8 mA/cm² above the band gap of 0.35 eV, of which a film 500 nm thick on a mirror, with no reflection at its front, absorbs 63.2 by direct transitions. With only the radiative loss of a perfect absorber with that gap, a film's efficiency would be 6.6%.", "Spin–orbit coupling, which is left out, narrows the least direct gap by 0.10 eV, and may move the onsets by as much. A solar cell's efficiency could be far from this one.", "Spin–orbit coupling may invert these bands, which would make this spectrum's edge false.", "The onsets share the error of HSE06's gap. In our tests on 27 semiconductors to which it gave under 1 eV, HSE06 missed the measured gap by 0.2 eV on average.", "The remaining notes are on the crystal's structure and ground state.", "In r²SCAN+rVV10, a gap as narrow as this crystal's is often half the real one, or less."]}, "run_times": {"this_property": ["HSE06 single point with band energies, 2 runs (8 atoms, 50 k-points): 36 s (bands at 4 k-points) and 41 s (bands at 3 k-points) on 32 vCPUs (Intel Xeon).", "r²SCAN+rVV10 single point with independent-particle optics, 2 runs (8 atoms, 147 k-points): 47 s (1 k-point for the optics, 12 empty bands) and 9.7 min (58 empty bands, k·p interpolation between the k-points) on 4 vCPUs (Intel Xeon).", "Together these used 83 vCPU-minutes."]}}